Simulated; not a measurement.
{"material": "amorphous SiO₂/largely crystalline HfO₂ with an oxide layer of 75% Ta and 25% Nb", "family": "dipole layers between amorphous silica and largely crystalline hafnia", "design": {"dopant": "Ta", "codopant": "Nb", "share": 25}, "added_cations_1e14_per_cm2": {"Nb": 1.81, "Ta": 5.44}, "method": "Learned potentials made this structure. NEP89 quenched the two films, and PET-MAD relaxed them, and then, with every mass set to 25 u, melted the middle of the stack at 5000 K, held it at 3200 K for 4.5 ps, cooled it to 1400 K in 9 ps and then to 100 K, and relaxed it. r²SCAN at 500 eV (PAW, Γ point, dipole correction) then relaxed it for up to 12 steps, towards 0.12 eV/Å. Atoms tagged 0 stayed where the potentials put them, and those tagged 2 moved as one body. The undoped stacks' and crystalline oxides' values were calculated beforehand in the DFT code, with the same PAW files. A threshold shift is the vacuum step of a blank, which is the same stack with a layer of HfO₂, less this stack's.", "check_against_measurements": "This method missed its check: for six elements, differences between mean shifts were 0.32 V off, where 0.25 was allowed and predicting no change gives 0.44. That supports a large change's direction, and not its size. The other quantities are unchecked. No measured shift was compared for Nb.", "limits": "There is no silicon channel, gate metal or fixed charge, and the layer was put at the interface by hand. The potentials have no explicit long-range electrostatics. PET-MAD's energies favour large dipoles more than r²SCAN's do, so it probably exaggerates differences between layers. The slab's free faces can set its gap. The melt's height is fixed by an assumed volume for each oxide, which the added thickness mostly repeats.", "note": "This is one small glass. Its step scatters from glass to glass by 0.6 to 1.2 V, depending on the layer, so only the mean of many is a prediction. A state's shares are as the DFT code divides it among the atoms, and another division would give other shares.", "zero_of_the_shifts": "The blank only adds HfO₂ to HfO₂, which should shift nothing, yet its vacuum step lies 0.26 ± 0.05 V from that of the stack with no layer, for an unknown cause. So the zero of these shifts is unsure by about that much, and those from the blank were mostly more negative than the measured ones. This layer's mean shift is negative from the blank and positive from the stack with no layer, so the calculation doesn't show which way it moves a threshold.", "threshold_shift_of_all_cells_V": {"mean": -0.196, "standard_error": 0.076, "cells": 127, "mean_from_the_stack_with_no_layer": 0.067}, "r2SCAN": {"vacuum_step_hafnia_less_silica_eV": -1.611, "slab_gap_eV": 3.408, "highest_filled_state_shares": {"O": 0.95, "Si": 0.0, "Hf": 0.05, "Ta": 0.0, "Nb": 0.0}, "lowest_empty_state_shares": {"O": 0.31, "Si": 0.0, "Hf": 0.02, "Ta": 0.22, "Nb": 0.44}, "threshold_shift_V": 0.067, "largest_force_left_eV_per_angstrom": 0.509, "dopants": {"Nb": {"effective_coordination_number": 4.57, "oxygen_bond_angstrom": 1.901, "share_of_its_oxygens_on_Si": 0.2, "share_of_its_oxygens_on_Hf": 0.3}, "Ta": {"effective_coordination_number": 5.21, "oxygen_bond_angstrom": 1.944, "share_of_its_oxygens_on_Si": 0.27, "share_of_its_oxygens_on_Hf": 0.47}}, "Si_O_Si_bridges": 43, "oxygens_on_one_Si": 10, "O_O_bonds": 0}, "structure_from_the_learned_potentials": {"cell_angstrom": [10.5, 10.5, 30.0], "elements": "O Si Si Si O O O Si O O O O O O O Si O O Si Si O O Si O O Si O O Si O Si O Si O Si O O O Si O O O O O Si Si O O O Si O O O O Si O O Si O O O O O Si O Si O Si Si Si O O O O O Hf O Hf O O Hf Hf Hf Hf Hf O O O Hf O O O O Hf O Hf O O O O O O O O O O O O O Hf O Hf Hf O Hf Hf O O O O Hf Hf O O O Hf O O Hf O Hf Hf Hf O O O Hf O O O O Hf O O O Ta O O O O O O O Nb O Ta O Ta O O O O O O Ta O O Nb O Ta Ta O", "tags": "1110101001101010110001001000111010000111111011110110101010000101001110101111211111112121212222212212122212221221222111112111222111222211221221211111111111111111111111111111", "positions_angstrom": [[0.944, 9.253, 12.972], [5.884, 9.88, 10.336], [1.267, 7.76, 12.462], [6.634, 8.382, 7.58], [5.122, 1.47, 13.282], [3.826, 2.789, 8.894], [6.778, 0.236, 11.468], [9.465, 2.589, 8.347], [0.504, 2.255, 7.884], [7.388, 7.986, 12.086], [0.507, 7.484, 11.035], [0.215, 10.23, 7.841], [4.996, 8.652, 10.911], [9.564, 5.928, 6.16], [4.709, 0.612, 10.094], [0.152, 10.073, 6.206], [0.548, 2.984, 11.489], [7.49, 2.668, 12.698], [8.408, 1.641, 5.911], [4.251, 2.934, 7.355], [5.741, 6.997, 7.581], [3.13, 3.083, 11.114], [5.97, 5.375, 7.502], [7.142, 5.053, 6.439], [7.062, 4.983, 11.426], [5.689, 0.572, 6.173], [8.088, 7.968, 7.036], [10.138, 7.206, 8.47], [10.48, 1.639, 10.893], [0.931, 6.946, 13.868], [5.855, 4.558, 10.447], [8.391, 1.663, 7.545], [2.796, 4.736, 10.822], [6.766, 9.087, 9.022], [2.854, 0.858, 6.218], [1.548, 0.157, 5.546], [4.211, 0.313, 5.503], [1.161, 0.871, 10.063], [0.444, 6.436, 9.764], [9.384, 4.489, 12.77], [4.369, 5.265, 10.691], [3.234, 9.535, 15.505], [1.667, 5.06, 12.031], [4.683, 4.481, 7.056], [0.564, 0.235, 13.378], [4.309, 8.192, 12.315], [5.06, 7.08, 13.183], [9.287, 2.086, 9.884], [3.076, 2.492, 6.293], [7.744, 4.277, 12.742], [10.046, 5.212, 10.373], [6.43, 4.784, 8.938], [1.947, 5.625, 9.613], [9.149, 4.119, 7.951], [10.156, 6.812, 14.882], [2.651, 0.53, 7.828], [2.816, 7.654, 12.054], [9.586, 7.378, 6.937], [9.504, 0.503, 5.512], [8.792, 3.213, 5.512], [6.974, 1.133, 5.322], [5.693, 2.95, 10.693], [6.045, 9.573, 6.667], [4.31, 2.202, 10.298], [5.433, 1.809, 7.209], [8.686, 4.574, 6.457], [10.108, 0.755, 12.168], [6.669, 1.25, 12.761], [0.122, 4.5, 11.724], [1.196, 0.878, 8.462], [7.444, 0.623, 14.089], [10.424, 8.464, 6.04], [8.36, 2.588, 20.957], [2.92, 10.437, 18.519], [1.466, 2.523, 20.994], [8.533, 6.4, 18.773], [10.228, 1.25, 22.863], [3.356, 3.849, 20.534], [4.929, 7.97, 21.107], [1.556, 5.041, 20.712], [4.567, 1.05, 17.884], [10.312, 3.952, 20.444], [10.145, 9.271, 20.614], [6.776, 8.584, 20.456], [6.728, 5.029, 24.251], [4.726, 5.172, 20.978], [4.979, 8.981, 24.616], [5.207, 2.591, 21.019], [4.979, 7.613, 23.145], [4.917, 4.511, 16.509], [3.223, 3.779, 22.666], [6.727, 6.497, 22.857], [10.231, 3.778, 22.669], [10.227, 5.028, 24.254], [3.225, 1.25, 22.86], [6.574, 4.687, 20.726], [4.974, 3.732, 24.616], [1.48, 8.978, 24.617], [2.0, 6.965, 17.201], [10.226, 6.498, 22.861], [8.079, 10.249, 20.535], [1.479, 3.731, 24.628], [1.476, 0.921, 24.678], [8.477, 0.924, 24.677], [0.276, 2.87, 18.715], [8.474, 6.176, 24.675], [6.734, 3.777, 22.668], [4.978, 0.922, 24.67], [10.294, 0.042, 18.959], [4.978, 2.363, 23.145], [6.735, 9.026, 22.662], [1.488, 1.269, 19.349], [1.477, 7.613, 23.143], [1.476, 6.174, 24.675], [8.478, 7.615, 23.143], [1.569, 6.642, 19.414], [4.234, 1.378, 15.966], [0.067, 5.425, 18.683], [3.225, 5.247, 18.839], [1.242, 7.81, 21.014], [10.227, 10.275, 24.249], [3.491, 9.361, 20.583], [10.21, 7.927, 18.922], [6.365, 3.962, 18.838], [3.229, 6.498, 22.861], [6.73, 10.278, 24.247], [10.23, 9.027, 22.662], [3.302, 2.37, 18.996], [6.826, 1.335, 20.344], [8.626, 7.843, 21.031], [1.477, 2.366, 23.152], [8.479, 2.367, 23.15], [3.226, 10.274, 24.247], [8.482, 3.732, 24.627], [1.16, 9.49, 16.99], [1.584, 10.343, 20.783], [3.226, 5.027, 24.252], [6.731, 1.249, 22.858], [4.955, 9.497, 17.519], [4.979, 6.175, 24.678], [8.481, 8.981, 24.619], [6.254, 8.042, 16.869], [3.227, 9.026, 22.66], [5.289, 10.314, 20.286], [9.913, 2.638, 16.011], [6.77, 4.218, 17.052], [10.318, 5.416, 15.697], [8.653, 4.476, 17.633], [6.406, 1.417, 18.442], [6.724, 8.368, 15.071], [9.821, 7.865, 16.143], [8.556, 0.006, 16.777], [1.958, 4.211, 16.611], [3.327, 5.425, 17.025], [7.074, 5.102, 13.945], [3.752, 0.509, 14.288], [10.14, 0.428, 14.681], [3.027, 8.732, 17.177], [4.197, 9.579, 13.172], [2.024, 0.991, 13.679], [8.676, 5.148, 20.421], [7.304, 2.704, 16.034], [4.363, 7.179, 16.697], [7.07, 6.168, 17.101], [9.909, 9.244, 17.433], [6.752, 6.57, 19.792], [7.745, 8.41, 18.316], [8.569, 1.273, 15.446], [8.884, 6.986, 14.001], [10.5, 4.075, 17.005], [6.998, 7.143, 13.552], [3.081, 8.047, 19.14]]}, "structure_after_r2SCAN": {"cell_angstrom": [10.5, 10.5, 30.0], "elements": "O Si Si Si O O O Si O O O O O O O Si O O Si Si O O Si O O Si O O Si O Si O Si O Si O O O Si O O O O O Si Si O O O Si O O O O Si O O Si O O O O O Si O Si O Si Si Si O O O O O Hf O Hf O O Hf Hf Hf Hf Hf O O O Hf O O O O Hf O Hf O O O O O O O O O O O O O Hf O Hf Hf O Hf Hf O O O O Hf Hf O O O Hf O O Hf O Hf Hf Hf O O O Hf O O O O Hf O O O Ta O O O O O O O Nb O Ta O Ta O O O O O O Ta O O Nb O Ta Ta O", "tags": "1110101001101010110001001000111010000111111011110110101010000101001110101111211111112121212222212212122212221221222111112111222111222211221221211111111111111111111111111111", "positions_angstrom": [[1.312, 9.527, 12.447], [5.865, 9.874, 10.193], [1.43, 7.944, 12.218], [6.634, 8.382, 7.58], [5.268, 1.468, 13.024], [3.826, 2.789, 8.894], [6.863, 0.204, 11.195], [9.465, 2.589, 8.347], [0.504, 2.255, 7.884], [7.545, 8.151, 11.648], [0.689, 7.641, 10.818], [0.215, 10.23, 7.841], [4.968, 8.6, 10.636], [9.564, 5.928, 6.16], [4.701, 0.624, 10.057], [0.152, 10.073, 6.206], [0.695, 3.128, 10.988], [7.603, 2.529, 12.474], [8.408, 1.641, 5.911], [4.251, 2.934, 7.355], [5.741, 6.997, 7.581], [3.226, 3.075, 11.159], [5.97, 5.375, 7.502], [7.142, 5.053, 6.439], [7.013, 5.038, 11.644], [5.689, 0.572, 6.173], [8.088, 7.968, 7.036], [10.138, 7.206, 8.47], [10.525, 1.697, 10.854], [0.96, 7.295, 13.635], [5.88, 4.579, 10.467], [8.391, 1.663, 7.545], [2.818, 4.701, 10.828], [6.766, 9.087, 9.022], [2.854, 0.858, 6.218], [1.548, 0.157, 5.546], [4.211, 0.313, 5.503], [1.126, 0.794, 10.065], [0.49, 6.468, 9.709], [9.491, 4.172, 12.651], [4.39, 5.26, 10.681], [3.465, 9.401, 15.069], [1.706, 5.042, 12.054], [4.683, 4.481, 7.056], [0.786, 0.246, 13.318], [4.433, 8.156, 12.094], [5.288, 7.01, 12.83], [9.261, 2.043, 9.881], [3.076, 2.492, 6.293], [7.866, 4.079, 12.781], [10.004, 5.41, 10.466], [6.43, 4.784, 8.938], [1.938, 5.543, 9.608], [9.149, 4.119, 7.951], [10.228, 6.634, 14.453], [2.651, 0.53, 7.828], [2.959, 7.541, 11.985], [9.586, 7.378, 6.937], [9.504, 0.503, 5.512], [8.792, 3.213, 5.512], [6.974, 1.133, 5.322], [5.767, 2.97, 10.641], [6.045, 9.573, 6.667], [4.364, 2.213, 10.288], [5.433, 1.809, 7.209], [8.686, 4.574, 6.457], [10.273, 1.102, 12.338], [6.77, 1.135, 12.511], [0.189, 4.501, 11.627], [1.196, 0.878, 8.462], [7.612, 0.338, 13.68], [10.424, 8.464, 6.04], [8.668, 2.352, 20.349], [3.126, 10.146, 17.982], [1.68, 2.303, 20.388], [8.778, 6.17, 18.065], [10.491, 1.05, 22.247], [3.605, 3.655, 19.922], [5.2, 7.789, 20.486], [1.785, 4.814, 20.092], [4.912, 0.753, 17.589], [10.54, 3.709, 19.808], [10.395, 9.03, 19.998], [7.065, 8.301, 19.814], [6.991, 4.829, 23.635], [4.981, 4.965, 20.327], [5.243, 8.781, 24.0], [5.503, 2.401, 20.392], [5.243, 7.413, 22.529], [5.065, 4.292, 15.847], [3.487, 3.578, 22.049], [6.991, 6.296, 22.241], [10.495, 3.578, 22.052], [10.491, 4.827, 23.638], [3.489, 1.049, 22.244], [6.807, 4.428, 19.992], [5.238, 3.532, 24.0], [1.744, 8.777, 24.001], [2.225, 6.694, 16.606], [10.49, 6.297, 22.245], [8.369, 9.984, 19.954], [1.743, 3.531, 24.012], [1.74, 0.72, 24.062], [8.741, 0.724, 24.061], [0.503, 2.618, 18.068], [8.738, 5.975, 24.059], [6.998, 3.576, 22.052], [5.242, 0.722, 24.054], [10.551, -0.198, 18.33], [5.242, 2.163, 22.528], [6.999, 8.826, 22.046], [1.736, 1.041, 18.773], [1.741, 7.412, 22.526], [1.74, 5.974, 24.059], [8.742, 7.414, 22.527], [1.783, 6.39, 18.791], [4.568, 1.19, 15.676], [0.302, 5.167, 18.031], [3.443, 4.965, 18.203], [1.51, 7.585, 20.392], [10.491, 10.074, 23.632], [3.701, 9.109, 19.976], [10.444, 7.714, 18.302], [6.593, 3.835, 18.051], [3.493, 6.298, 22.245], [6.994, 10.078, 23.631], [10.493, 8.827, 22.045], [3.55, 2.095, 18.491], [7.141, 1.075, 19.84], [8.888, 7.586, 20.433], [1.74, 2.165, 22.536], [8.743, 2.167, 22.534], [3.49, 10.074, 23.631], [8.746, 3.532, 24.01], [1.4, 9.087, 16.425], [1.798, 10.13, 20.215], [3.49, 4.826, 23.636], [6.995, 1.048, 22.241], [5.215, 9.24, 17.038], [5.243, 5.974, 24.062], [8.745, 8.781, 24.002], [6.489, 7.854, 16.291], [3.49, 8.826, 22.044], [5.437, 10.178, 19.638], [10.105, 2.384, 15.334], [6.968, 4.095, 16.196], [10.651, 5.199, 15.048], [8.884, 4.298, 16.865], [6.771, 1.196, 17.968], [7.063, 8.219, 14.508], [9.711, 7.495, 15.762], [8.62, -0.182, 16.409], [2.174, 3.899, 15.997], [3.489, 5.166, 16.387], [7.321, 4.663, 14.184], [3.931, 0.476, 14.05], [10.377, -0.142, 14.598], [3.288, 8.45, 16.663], [4.459, 9.581, 12.864], [2.158, 1.068, 13.712], [8.91, 4.887, 19.71], [7.474, 2.333, 15.596], [4.599, 6.965, 16.101], [7.27, 6.022, 16.52], [10.134, 9.067, 16.809], [7.011, 6.331, 19.16], [7.941, 8.203, 17.781], [8.708, 1.004, 15.04], [9.042, 6.59, 13.392], [10.707, 3.819, 16.366], [7.224, 7.084, 12.958], [3.346, 7.735, 18.57]]}, "run_times": ["melt and quench of 2 cells with the learned potential PET-MAD, 64 runs (172 atoms): 3,466 to 6,627 s each on 4 vCPUs (AMD EPYC, Intel Xeon).", "r²SCAN relaxation, 128 runs (172 atoms): 137 to 808 s each on 16 vCPUs (AMD EPYC, Intel Xeon).", "HSE06 single point, 4 runs (172 atoms): 474 to 618 s each on 16 vCPUs (AMD EPYC)."]}